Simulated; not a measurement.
{"series": "Ions by the loss of Cl from TeClX, in the gas", "what_changes": "the ligand X", "about": "These values are gathered from the members' own records, and the series may have further members that aren't given here. A pair of members is compared in the methods that have both. The methods disagree on it if two put it in opposite orders, each by more than any stated margin, and it's otherwise too close to tell if one is within that margin. Signs are counted likewise. A percentage is null where the mean size is within the margin. Agreement between methods doesn't show that they're right.", "quantities": [{"quantity": "the threshold at 0 K of dissociative attachment, with the electron on what is lost, in eV", "methods_and_checks": ["A threshold is the least energy that an electron has to bring for the parts at rest, with no barrier or resonance calculated, and a negative one means that the step gives out energy. Single points in PySCF, in a triple-zeta basis with diffuse functions (quadruple zeta for CCSD(T)), on ωB97X-D3(BJ) structures, with a shared spin–orbit shift and, unless the value is vertical, zero-point energy. A member may never have been made. Each ion has the lowest form that any start reached. Other isomers weren't searched for, and may lie lower. Thresholds of attachment aren't checked against measurements."], "members": [{"member": "e⁻ + TeHCl → TeH + Cl⁻ (X = H)", "ωB97M-V": -1.12, "PBE0-D3(BJ)": -1.01, "r²SCAN-D4": -1.08, "B2GP-PLYP-D3(BJ)": -1.11, "CCSD(T)": -1.08}, {"member": "e⁻ + TeMeCl → TeMe + Cl⁻ (X = Me)", "ωB97M-V": -0.98, "PBE0-D3(BJ)": -0.87, "r²SCAN-D4": -0.94, "B2GP-PLYP-D3(BJ)": -0.96, "CCSD(T)": -0.94}, {"member": "e⁻ + TeEtCl → TeEt + Cl⁻ (X = Et)", "ωB97M-V": -0.93, "PBE0-D3(BJ)": -0.82, "r²SCAN-D4": -0.89, "B2GP-PLYP-D3(BJ)": -0.9, "CCSD(T)": -0.89}, {"member": "e⁻ + Te(iPr)Cl → Te(iPr) + Cl⁻ (X = iPr, isopropyl)", "note": "Te(iPr) keeps 1 imaginary mode, of up to 65i cm⁻¹, which pushing the atoms that way didn't remove.", "ωB97M-V": -0.91, "PBE0-D3(BJ)": -0.81, "r²SCAN-D4": -0.88, "B2GP-PLYP-D3(BJ)": -0.88, "CCSD(T)": -0.88}, {"member": "e⁻ + Te(tBu)Cl → Te(tBu) + Cl⁻ (X = tBu, tert-butyl)", "ωB97M-V": -0.86, "PBE0-D3(BJ)": -0.76, "r²SCAN-D4": -0.83, "B2GP-PLYP-D3(BJ)": -0.83, "CCSD(T)": -0.83}, {"member": "e⁻ + Te(CF3)Cl → Te(CF3) + Cl⁻ (X = CF3, trifluoromethyl)", "ωB97M-V": -1.04, "PBE0-D3(BJ)": -0.93, "r²SCAN-D4": -0.99, "B2GP-PLYP-D3(BJ)": -1.02, "CCSD(T)": -1.0}, {"member": "e⁻ + Te(vinyl)Cl → Te(vinyl) + Cl⁻ (X = vinyl, vinyl)", "ωB97M-V": -1.01, "PBE0-D3(BJ)": -0.9, "r²SCAN-D4": -0.97, "B2GP-PLYP-D3(BJ)": -0.96, "CCSD(T)": -0.95}, {"member": "e⁻ + TePhCl → TePh + Cl⁻ (X = Ph)", "ωB97M-V": -1.03, "PBE0-D3(BJ)": -0.94, "r²SCAN-D4": -1.01, "B2GP-PLYP-D3(BJ)": -0.96, "CCSD(T)": -0.96}, {"member": "e⁻ + Te(SiH3)Cl → Te(SiH3) + Cl⁻ (X = SiH3, silyl)", "ωB97M-V": -1.1, "PBE0-D3(BJ)": -0.98, "r²SCAN-D4": -1.07, "B2GP-PLYP-D3(BJ)": -1.06, "CCSD(T)": -1.05}, {"member": "e⁻ + Te(SiMe3)Cl → Te(SiMe3) + Cl⁻ (X = SiMe3, trimethylsilyl)", "ωB97M-V": -0.99, "PBE0-D3(BJ)": -0.89, "r²SCAN-D4": -0.98, "B2GP-PLYP-D3(BJ)": -0.96, "CCSD(T)": -0.96}, {"member": "e⁻ + TeCl2 → TeCl + Cl⁻ (X = Cl)", "ωB97M-V": -1.08, "PBE0-D3(BJ)": -0.96, "r²SCAN-D4": -1.01, "B2GP-PLYP-D3(BJ)": -1.04, "CCSD(T)": -1.02}, {"member": "e⁻ + TeCl(NCO) → Te(NCO) + Cl⁻ (X = NCO, isocyanato)", "ωB97M-V": -1.06, "PBE0-D3(BJ)": -0.94, "r²SCAN-D4": -1.0, "B2GP-PLYP-D3(BJ)": -1.03, "CCSD(T)": -0.99}, {"member": "e⁻ + TeCl(NH2) → Te(NH2) + Cl⁻ (X = NH2, amido)", "ωB97M-V": -0.84, "PBE0-D3(BJ)": -0.73, "r²SCAN-D4": -0.79, "B2GP-PLYP-D3(BJ)": -0.81, "CCSD(T)": -0.78}, {"member": "e⁻ + TeCl(NHMe) → Te(NHMe) + Cl⁻ (X = NHMe, methylamido)", "ωB97M-V": -0.83, "PBE0-D3(BJ)": -0.74, "r²SCAN-D4": -0.81, "B2GP-PLYP-D3(BJ)": -0.81, "CCSD(T)": -0.76}, {"member": "e⁻ + TeCl(NHtBu) → Te(NHtBu) + Cl⁻ (X = NHtBu, tert-butylamido)", "ωB97M-V": -0.83, "PBE0-D3(BJ)": -0.74, "r²SCAN-D4": -0.8, "B2GP-PLYP-D3(BJ)": -0.81, "CCSD(T)": -0.77}, {"member": "e⁻ + TeCl(NMe2) → Te(NMe2) + Cl⁻ (X = NMe2, dimethylamido)", "ωB97M-V": -0.84, "PBE0-D3(BJ)": -0.78, "r²SCAN-D4": -0.84, "B2GP-PLYP-D3(BJ)": -0.83, "CCSD(T)": -0.78}, {"member": "e⁻ + TeCl(NEtMe) → Te(NEtMe) + Cl⁻ (X = NEtMe, ethylmethylamido)", "ωB97M-V": -0.84, "PBE0-D3(BJ)": -0.77, "r²SCAN-D4": -0.84, "B2GP-PLYP-D3(BJ)": -0.84, "CCSD(T)": -0.79}, {"member": "e⁻ + TeCl(NEt2) → Te(NEt2) + Cl⁻ (X = NEt2, diethylamido)", "ωB97M-V": -0.85, "PBE0-D3(BJ)": -0.77, "r²SCAN-D4": -0.85, "B2GP-PLYP-D3(BJ)": -0.85, "CCSD(T)": -0.81}, {"member": "e⁻ + TeCl(NiPr2) → Te(NiPr2) + Cl⁻ (X = NiPr2, diisopropylamido)", "ωB97M-V": -0.84, "PBE0-D3(BJ)": -0.78, "r²SCAN-D4": -0.85, "B2GP-PLYP-D3(BJ)": -0.85, "CCSD(T)": -0.8}, {"member": "e⁻ + TeCl(OMe) → Te(OMe) + Cl⁻ (X = OMe, methoxo)", "ωB97M-V": -0.86, "PBE0-D3(BJ)": -0.76, "r²SCAN-D4": -0.81, "B2GP-PLYP-D3(BJ)": -0.84, "CCSD(T)": -0.8}, {"member": "e⁻ + TeCl(OEt) → Te(OEt) + Cl⁻ (X = OEt, ethoxo)", "ωB97M-V": -0.85, "PBE0-D3(BJ)": -0.75, "r²SCAN-D4": -0.8, "B2GP-PLYP-D3(BJ)": -0.82, "CCSD(T)": -0.78}, {"member": "e⁻ + TeCl(OiPr) → Te(OiPr) + Cl⁻ (X = OiPr, isopropoxo)", "ωB97M-V": -0.87, "PBE0-D3(BJ)": -0.76, "r²SCAN-D4": -0.82, "B2GP-PLYP-D3(BJ)": -0.84, "CCSD(T)": -0.8}, {"member": "e⁻ + TeCl(OtBu) → Te(OtBu) + Cl⁻ (X = OtBu, tert-butoxo)", "ωB97M-V": -0.85, "PBE0-D3(BJ)": -0.75, "r²SCAN-D4": -0.81, "B2GP-PLYP-D3(BJ)": -0.83, "CCSD(T)": -0.8}, {"member": "e⁻ + TeCl(OSiMe3) → Te(OSiMe3) + Cl⁻ (X = OSiMe3, trimethylsiloxo)", "ωB97M-V": -0.9, "PBE0-D3(BJ)": -0.78, "r²SCAN-D4": -0.84, "B2GP-PLYP-D3(BJ)": -0.87, "CCSD(T)": -0.84}, {"member": "e⁻ + TeCl(SH) → Te(SH) + Cl⁻ (X = SH, sulfanyl)", "ωB97M-V": -1.01, "PBE0-D3(BJ)": -0.91, "r²SCAN-D4": -0.98, "B2GP-PLYP-D3(BJ)": -0.99, "CCSD(T)": -0.97}, {"member": "e⁻ + TeCl(SMe) → Te(SMe) + Cl⁻ (X = SMe, methanethiolato)", "ωB97M-V": -0.98, "PBE0-D3(BJ)": -0.9, "r²SCAN-D4": -0.97, "B2GP-PLYP-D3(BJ)": -0.97, "CCSD(T)": -0.95}], "agreement": {"margin": 0.05, "all methods": {"on_each_member's_sign": {"agree": 26, "disagree": 0}, "on_each_pair's_order": {"agree": 189, "disagree": 0, "too_close_to_tell": 136}}, "PBE0-D3(BJ) against ωB97M-V": {"on_each_member's_sign": {"agree": 26, "disagree": 0}, "on_each_pair's_order": {"agree": 195, "disagree": 0, "too_close_to_tell": 130}, "mean_difference": 0.0988, "mean_absolute_difference_as_percent_of_the_mean_size": 10.6, "mean_absolute_difference_in_changes_between_members_as_percent_of_their_mean_size": 17.4}, "r²SCAN-D4 against ωB97M-V": {"on_each_member's_sign": {"agree": 26, "disagree": 0}, "on_each_pair's_order": {"agree": 193, "disagree": 0, "too_close_to_tell": 132}, "mean_difference": 0.0323, "mean_absolute_difference_as_percent_of_the_mean_size": 3.5, "mean_absolute_difference_in_changes_between_members_as_percent_of_their_mean_size": 22.0}, "B2GP-PLYP-D3(BJ) against ωB97M-V": {"on_each_member's_sign": {"agree": 26, "disagree": 0}, "on_each_pair's_order": {"agree": 202, "disagree": 0, "too_close_to_tell": 123}, "mean_difference": 0.0242, "mean_absolute_difference_as_percent_of_the_mean_size": 2.7, "mean_absolute_difference_in_changes_between_members_as_percent_of_their_mean_size": 16.0}, "CCSD(T) against ωB97M-V": {"on_each_member's_sign": {"agree": 26, "disagree": 0}, "on_each_pair's_order": {"agree": 207, "disagree": 0, "too_close_to_tell": 118}, "mean_difference": 0.0508, "mean_absolute_difference_as_percent_of_the_mean_size": 5.4, "mean_absolute_difference_in_changes_between_members_as_percent_of_their_mean_size": 14.8}}}, {"quantity": "the threshold at 0 K of dissociative ionisation, in eV", "methods_and_checks": ["A threshold is the least energy that an electron has to bring for the parts at rest, with no barrier or resonance calculated, and a negative one means that the step gives out energy. Single points in PySCF, in a triple-zeta basis with diffuse functions (quadruple zeta for CCSD(T)), on ωB97X-D3(BJ) structures, with a shared spin–orbit shift and, unless the value is vertical, zero-point energy. A member may never have been made. Each ion has the lowest form that any start reached. Other isomers weren't searched for, and may lie lower. The check that follows covers only the members that are marked as within it. On 16 measured thresholds of dissociative ionisation (of halomethanes, three hydrides and three carbonyls), ωB97M-V is off by a mean of 0.25 eV (2.1%), which passes the limit of 3% that was set beforehand, as do its trends."], "members": [{"member": "e⁻ + TeHCl → TeH⁺ + Cl + 2 e⁻ (X = H)", "ωB97M-V": 11.53, "PBE0-D3(BJ)": 11.57, "r²SCAN-D4": 11.54, "B2GP-PLYP-D3(BJ)": 11.39, "CCSD(T)": 11.44}, {"member": "e⁻ + TeMeCl → TeMe⁺ + Cl + 2 e⁻ (X = Me)", "ωB97M-V": 10.97, "PBE0-D3(BJ)": 10.97, "r²SCAN-D4": 10.94, "B2GP-PLYP-D3(BJ)": 10.85, "CCSD(T)": 10.92}, {"member": "e⁻ + Te(iPr)Cl → Te(iPr)⁺ + Cl + 2 e⁻ (X = iPr, isopropyl)", "ωB97M-V": 10.78, "PBE0-D3(BJ)": 10.75, "r²SCAN-D4": 10.72, "B2GP-PLYP-D3(BJ)": 10.66, "CCSD(T)": 10.73}, {"member": "e⁻ + Te(tBu)Cl → Te(tBu)⁺ + Cl + 2 e⁻ (X = tBu, tert-butyl)", "ωB97M-V": 10.7, "PBE0-D3(BJ)": 10.65, "r²SCAN-D4": 10.62, "B2GP-PLYP-D3(BJ)": 10.58, "CCSD(T)": 10.67}, {"member": "e⁻ + Te(CF3)Cl → Te(CF3)⁺ + Cl + 2 e⁻ (X = CF3, trifluoromethyl)", "ωB97M-V": 11.82, "PBE0-D3(BJ)": 11.77, "r²SCAN-D4": 11.74, "B2GP-PLYP-D3(BJ)": 11.69, "CCSD(T)": 11.75}, {"member": "e⁻ + Te(vinyl)Cl → Te(vinyl)⁺ + Cl + 2 e⁻ (X = vinyl, vinyl)", "ωB97M-V": 10.84, "PBE0-D3(BJ)": 10.83, "r²SCAN-D4": 10.78, "B2GP-PLYP-D3(BJ)": 10.75, "CCSD(T)": 10.84}, {"member": "e⁻ + TePhCl → TePh⁺ + Cl + 2 e⁻ (X = Ph)", "ωB97M-V": 10.53, "PBE0-D3(BJ)": 10.44, "r²SCAN-D4": 10.37, "B2GP-PLYP-D3(BJ)": 10.43, "CCSD(T)": 10.53}, {"member": "e⁻ + Te(SiH3)Cl → Te(SiH3)⁺ + Cl + 2 e⁻ (X = SiH3, silyl)", "ωB97M-V": 11.02, "PBE0-D3(BJ)": 11.05, "r²SCAN-D4": 11.03, "B2GP-PLYP-D3(BJ)": 10.91, "CCSD(T)": 10.97}, {"member": "e⁻ + Te(SiMe3)Cl → Te(SiMe3)⁺ + Cl + 2 e⁻ (X = SiMe3, trimethylsilyl)", "ωB97M-V": 10.52, "PBE0-D3(BJ)": 10.51, "r²SCAN-D4": 10.48, "B2GP-PLYP-D3(BJ)": 10.42, "CCSD(T)": 10.5}, {"member": "e⁻ + TeCl2 → TeCl⁺ + Cl + 2 e⁻ (X = Cl)", "ωB97M-V": 11.4, "PBE0-D3(BJ)": 11.39, "r²SCAN-D4": 11.34, "B2GP-PLYP-D3(BJ)": 11.28, "CCSD(T)": 11.35}, {"member": "e⁻ + TeCl(NCO) → Te(NCO)⁺ + Cl + 2 e⁻ (X = NCO, isocyanato)", "ωB97M-V": 11.27, "PBE0-D3(BJ)": 11.24, "r²SCAN-D4": 11.19, "B2GP-PLYP-D3(BJ)": 11.15, "CCSD(T)": 11.27}, {"member": "e⁻ + TeCl(NH2) → Te(NH2)⁺ + Cl + 2 e⁻ (X = NH2, amido)", "note": "The methods disagree on the spin of Te(NH2)⁺: the singlet is lower in ωB97M-V, by up to 0.02 eV. The relaxed Te(NH2)⁺ is taken as the triplet in every method.", "ωB97M-V": 10.91, "PBE0-D3(BJ)": 10.9, "r²SCAN-D4": 10.85, "B2GP-PLYP-D3(BJ)": 10.78, "CCSD(T)": 10.89}, {"member": "e⁻ + TeCl(NHMe) → Te(NHMe)⁺ + Cl + 2 e⁻ (X = NHMe, methylamido)", "note": "The triplet of Te(NHMe)⁺ lies too close to its singlet to be sure of its spin. In ωB97M-V, Te(NHMe)⁺ is a mixture of spins (⟨S²⟩ is 0.38, against 0.00 for a pure singlet), and no energy is corrected for that.", "ωB97M-V": 10.54, "PBE0-D3(BJ)": 10.54, "r²SCAN-D4": 10.5, "B2GP-PLYP-D3(BJ)": 10.41, "CCSD(T)": 10.43}, {"member": "e⁻ + TeCl(NHtBu) → Te(NHtBu)⁺ + Cl + 2 e⁻ (X = NHtBu, tert-butylamido)", "note": "The triplet of Te(NHtBu)⁺ lies too close to its singlet to be sure of its spin. In ωB97M-V, Te(NHtBu)⁺ is a mixture of spins (⟨S²⟩ is 0.35, against 0.00 for a pure singlet), and no energy is corrected for that.", "ωB97M-V": 10.28, "PBE0-D3(BJ)": 10.24, "r²SCAN-D4": 10.18, "B2GP-PLYP-D3(BJ)": 10.13, "CCSD(T)": 10.16}, {"member": "e⁻ + TeCl(NMe2) → Te(NMe2)⁺ + Cl + 2 e⁻ (X = NMe2, dimethylamido)", "note": "In ωB97M-V, Te(NMe2)⁺ is a mixture of spins (⟨S²⟩ is 0.24, against 0.00 for a pure singlet), and no energy is corrected for that.", "ωB97M-V": 10.26, "PBE0-D3(BJ)": 10.24, "r²SCAN-D4": 10.18, "B2GP-PLYP-D3(BJ)": 10.08, "CCSD(T)": 10.08}, {"member": "e⁻ + TeCl(NEtMe) → Te(NEtMe)⁺ + Cl + 2 e⁻ (X = NEtMe, ethylmethylamido)", "note": "The triplet of Te(NEtMe)⁺ lies too close to its singlet to be sure of its spin. In ωB97M-V, Te(NEtMe)⁺ is a mixture of spins (⟨S²⟩ is 0.25, against 0.00 for a pure singlet), and no energy is corrected for that.", "ωB97M-V": 10.15, "PBE0-D3(BJ)": 10.11, "r²SCAN-D4": 10.04, "B2GP-PLYP-D3(BJ)": 9.98, "CCSD(T)": 9.99}, {"member": "e⁻ + TeCl(NEt2) → Te(NEt2)⁺ + Cl + 2 e⁻ (X = NEt2, diethylamido)", "note": "The triplet of Te(NEt2)⁺ lies too close to its singlet to be sure of its spin. In ωB97M-V, Te(NEt2)⁺ is a mixture of spins (⟨S²⟩ is 0.25, against 0.00 for a pure singlet), and no energy is corrected for that.", "ωB97M-V": 10.07, "PBE0-D3(BJ)": 10.01, "r²SCAN-D4": 9.94, "B2GP-PLYP-D3(BJ)": 9.9, "CCSD(T)": 9.92}, {"member": "e⁻ + TeCl(NiPr2) → Te(NiPr2)⁺ + Cl + 2 e⁻ (X = NiPr2, diisopropylamido)", "note": "The triplet of Te(NiPr2)⁺ lies too close to its singlet to be sure of its spin. In ωB97M-V, Te(NiPr2)⁺ is a mixture of spins (⟨S²⟩ is 0.26, against 0.00 for a pure singlet), and no energy is corrected for that.", "ωB97M-V": 9.91, "PBE0-D3(BJ)": 9.85, "r²SCAN-D4": 9.77, "B2GP-PLYP-D3(BJ)": 9.71, "CCSD(T)": 9.79}, {"member": "e⁻ + TeCl(OMe) → Te(OMe)⁺ + Cl + 2 e⁻ (X = OMe, methoxo)", "ωB97M-V": 11.07, "PBE0-D3(BJ)": 11.06, "r²SCAN-D4": 11.0, "B2GP-PLYP-D3(BJ)": 10.91, "CCSD(T)": 11.03}, {"member": "e⁻ + TeCl(OiPr) → Te(OiPr)⁺ + Cl + 2 e⁻ (X = OiPr, isopropoxo)", "ωB97M-V": 10.79, "PBE0-D3(BJ)": 10.75, "r²SCAN-D4": 10.68, "B2GP-PLYP-D3(BJ)": 10.63, "CCSD(T)": 10.77}, {"member": "e⁻ + TeCl(OtBu) → Te(OtBu)⁺ + Cl + 2 e⁻ (X = OtBu, tert-butoxo)", "ωB97M-V": 10.69, "PBE0-D3(BJ)": 10.65, "r²SCAN-D4": 10.57, "B2GP-PLYP-D3(BJ)": 10.52, "CCSD(T)": 10.66}, {"member": "e⁻ + TeCl(OSiMe3) → Te(OSiMe3)⁺ + Cl + 2 e⁻ (X = OSiMe3, trimethylsiloxo)", "ωB97M-V": 10.62, "PBE0-D3(BJ)": 10.56, "r²SCAN-D4": 10.5, "B2GP-PLYP-D3(BJ)": 10.47, "CCSD(T)": 10.59}, {"member": "e⁻ + TeCl(SH) → Te(SH)⁺ + Cl + 2 e⁻ (X = SH, sulfanyl)", "note": "The singlet of Te(SH)⁺ lies too close to its triplet to be sure of its spin.", "ωB97M-V": 11.12, "PBE0-D3(BJ)": 11.11, "r²SCAN-D4": 11.06, "B2GP-PLYP-D3(BJ)": 10.99, "CCSD(T)": 11.07}, {"member": "e⁻ + TeCl(SMe) → Te(SMe)⁺ + Cl + 2 e⁻ (X = SMe, methanethiolato)", "note": "The singlet of Te(SMe)⁺ lies too close to its triplet to be sure of its spin.", "ωB97M-V": 10.82, "PBE0-D3(BJ)": 10.77, "r²SCAN-D4": 10.72, "B2GP-PLYP-D3(BJ)": 10.67, "CCSD(T)": 10.77}], "agreement": {"margin": 0.05, "all methods": {"on_each_member's_sign": {"agree": 24, "disagree": 0}, "on_each_pair's_order": {"agree": 255, "disagree": 1, "too_close_to_tell": 20}}, "PBE0-D3(BJ) against ωB97M-V": {"on_each_member's_sign": {"agree": 24, "disagree": 0}, "on_each_pair's_order": {"agree": 261, "disagree": 0, "too_close_to_tell": 15}, "mean_difference": -0.0271, "mean_absolute_difference_as_percent_of_the_mean_size": 0.3, "mean_absolute_difference_in_changes_between_members_as_percent_of_their_mean_size": 6.3}, "r²SCAN-D4 against ωB97M-V": {"on_each_member's_sign": {"agree": 24, "disagree": 0}, "on_each_pair's_order": {"agree": 260, "disagree": 0, "too_close_to_tell": 16}, "mean_difference": -0.0779, "mean_absolute_difference_as_percent_of_the_mean_size": 0.7, "mean_absolute_difference_in_changes_between_members_as_percent_of_their_mean_size": 9.1}, "B2GP-PLYP-D3(BJ) against ωB97M-V": {"on_each_member's_sign": {"agree": 24, "disagree": 0}, "on_each_pair's_order": {"agree": 258, "disagree": 0, "too_close_to_tell": 18}, "mean_difference": -0.138, "mean_absolute_difference_as_percent_of_the_mean_size": 1.3, "mean_absolute_difference_in_changes_between_members_as_percent_of_their_mean_size": 6.0}, "CCSD(T) against ωB97M-V": {"on_each_member's_sign": {"agree": 24, "disagree": 0}, "on_each_pair's_order": {"agree": 261, "disagree": 0, "too_close_to_tell": 15}, "mean_difference": -0.0621, "mean_absolute_difference_as_percent_of_the_mean_size": 0.6, "mean_absolute_difference_in_changes_between_members_as_percent_of_their_mean_size": 10.8}}}, {"quantity": "the threshold at 0 K of dissociative attachment, with the electron on what remains, in eV", "methods_and_checks": ["A threshold is the least energy that an electron has to bring for the parts at rest, with no barrier or resonance calculated, and a negative one means that the step gives out energy. Single points in PySCF, in a triple-zeta basis with diffuse functions (quadruple zeta for CCSD(T)), on ωB97X-D3(BJ) structures, with a shared spin–orbit shift and, unless the value is vertical, zero-point energy. A member may never have been made. Each ion has the lowest form that any start reached. Other isomers weren't searched for, and may lie lower. Thresholds of attachment aren't checked against measurements."], "members": [{"member": "e⁻ + TeHCl → TeH⁻ + Cl (X = H)", "ωB97M-V": 0.49, "PBE0-D3(BJ)": 0.53, "r²SCAN-D4": 0.5, "B2GP-PLYP-D3(BJ)": 0.47, "CCSD(T)": 0.44}, {"member": "e⁻ + TeMeCl → TeMe⁻ + Cl (X = Me)", "ωB97M-V": 0.99, "PBE0-D3(BJ)": 1.04, "r²SCAN-D4": 1.02, "B2GP-PLYP-D3(BJ)": 0.95, "CCSD(T)": 0.92}, {"member": "e⁻ + Te(iPr)Cl → Te(iPr)⁻ + Cl (X = iPr, isopropyl)", "ωB97M-V": 0.95, "PBE0-D3(BJ)": 1.01, "r²SCAN-D4": 0.98, "B2GP-PLYP-D3(BJ)": 0.92, "CCSD(T)": 0.86}, {"member": "e⁻ + Te(tBu)Cl → Te(tBu)⁻ + Cl (X = tBu, tert-butyl)", "ωB97M-V": 0.96, "PBE0-D3(BJ)": 1.03, "r²SCAN-D4": 0.98, "B2GP-PLYP-D3(BJ)": 0.93, "CCSD(T)": 0.86}, {"member": "e⁻ + Te(CF3)Cl → Te(CF3)⁻ + Cl (X = CF3, trifluoromethyl)", "ωB97M-V": -0.06, "PBE0-D3(BJ)": 0.04, "r²SCAN-D4": 0.03, "B2GP-PLYP-D3(BJ)": -0.09, "CCSD(T)": -0.11}, {"member": "e⁻ + Te(vinyl)Cl → Te(vinyl)⁻ + Cl (X = vinyl, vinyl)", "ωB97M-V": 0.69, "PBE0-D3(BJ)": 0.73, "r²SCAN-D4": 0.7, "B2GP-PLYP-D3(BJ)": 0.65, "CCSD(T)": 0.62}, {"member": "e⁻ + TePhCl → TePh⁻ + Cl (X = Ph)", "ωB97M-V": 0.53, "PBE0-D3(BJ)": 0.56, "r²SCAN-D4": 0.5, "B2GP-PLYP-D3(BJ)": 0.49, "CCSD(T)": 0.45}, {"member": "e⁻ + Te(SiH3)Cl → Te(SiH3)⁻ + Cl (X = SiH3, silyl)", "ωB97M-V": 0.17, "PBE0-D3(BJ)": 0.19, "r²SCAN-D4": 0.14, "B2GP-PLYP-D3(BJ)": 0.15, "CCSD(T)": 0.09}, {"member": "e⁻ + Te(SiMe3)Cl → Te(SiMe3)⁻ + Cl (X = SiMe3, trimethylsilyl)", "ωB97M-V": 0.46, "PBE0-D3(BJ)": 0.51, "r²SCAN-D4": 0.45, "B2GP-PLYP-D3(BJ)": 0.42, "CCSD(T)": 0.33}, {"member": "e⁻ + TeCl2 → TeCl⁻ + Cl (X = Cl)", "ωB97M-V": 0.21, "PBE0-D3(BJ)": 0.3, "r²SCAN-D4": 0.32, "B2GP-PLYP-D3(BJ)": 0.2, "CCSD(T)": 0.18}, {"member": "e⁻ + TeCl(NCO) → Te(NCO)⁻ + Cl (X = NCO, isocyanato)", "ωB97M-V": 0.09, "PBE0-D3(BJ)": 0.17, "r²SCAN-D4": 0.23, "B2GP-PLYP-D3(BJ)": 0.06, "CCSD(T)": 0.03}, {"member": "e⁻ + TeCl(NH2) → Te(NH2)⁻ + Cl (X = NH2, amido)", "ωB97M-V": 1.21, "PBE0-D3(BJ)": 1.28, "r²SCAN-D4": 1.28, "B2GP-PLYP-D3(BJ)": 1.19, "CCSD(T)": 1.14}, {"member": "e⁻ + TeCl(NHMe) → Te(NHMe)⁻ + Cl (X = NHMe, methylamido)", "ωB97M-V": 1.21, "PBE0-D3(BJ)": 1.28, "r²SCAN-D4": 1.28, "B2GP-PLYP-D3(BJ)": 1.2, "CCSD(T)": 1.14}, {"member": "e⁻ + TeCl(NHtBu) → Te(NHtBu)⁻ + Cl (X = NHtBu, tert-butylamido)", "ωB97M-V": 1.19, "PBE0-D3(BJ)": 1.28, "r²SCAN-D4": 1.27, "B2GP-PLYP-D3(BJ)": 1.19, "CCSD(T)": 1.11}, {"member": "e⁻ + TeCl(NMe2) → Te(NMe2)⁻ + Cl (X = NMe2, dimethylamido)", "ωB97M-V": 1.13, "PBE0-D3(BJ)": 1.21, "r²SCAN-D4": 1.21, "B2GP-PLYP-D3(BJ)": 1.13, "CCSD(T)": 1.07}, {"member": "e⁻ + TeCl(NEtMe) → Te(NEtMe)⁻ + Cl (X = NEtMe, ethylmethylamido)", "ωB97M-V": 1.1, "PBE0-D3(BJ)": 1.18, "r²SCAN-D4": 1.17, "B2GP-PLYP-D3(BJ)": 1.1, "CCSD(T)": 1.03}, {"member": "e⁻ + TeCl(NEt2) → Te(NEt2)⁻ + Cl (X = NEt2, diethylamido)", "ωB97M-V": 1.08, "PBE0-D3(BJ)": 1.17, "r²SCAN-D4": 1.16, "B2GP-PLYP-D3(BJ)": 1.08, "CCSD(T)": 1.01}, {"member": "e⁻ + TeCl(NiPr2) → Te(NiPr2)⁻ + Cl (X = NiPr2, diisopropylamido)", "ωB97M-V": 1.22, "PBE0-D3(BJ)": 1.31, "r²SCAN-D4": 1.33, "B2GP-PLYP-D3(BJ)": 1.25, "CCSD(T)": 1.17}, {"member": "e⁻ + TeCl(OMe) → Te(OMe)⁻ + Cl (X = OMe, methoxo)", "ωB97M-V": 0.86, "PBE0-D3(BJ)": 0.93, "r²SCAN-D4": 0.95, "B2GP-PLYP-D3(BJ)": 0.86, "CCSD(T)": 0.83}, {"member": "e⁻ + TeCl(OiPr) → Te(OiPr)⁻ + Cl (X = OiPr, isopropoxo)", "ωB97M-V": 0.85, "PBE0-D3(BJ)": 0.94, "r²SCAN-D4": 0.96, "B2GP-PLYP-D3(BJ)": 0.86, "CCSD(T)": 0.82}, {"member": "e⁻ + TeCl(OtBu) → Te(OtBu)⁻ + Cl (X = OtBu, tert-butoxo)", "ωB97M-V": 0.9, "PBE0-D3(BJ)": 0.99, "r²SCAN-D4": 1.01, "B2GP-PLYP-D3(BJ)": 0.91, "CCSD(T)": 0.86}, {"member": "e⁻ + TeCl(OSiMe3) → Te(OSiMe3)⁻ + Cl (X = OSiMe3, trimethylsiloxo)", "ωB97M-V": 0.69, "PBE0-D3(BJ)": 0.8, "r²SCAN-D4": 0.8, "B2GP-PLYP-D3(BJ)": 0.69, "CCSD(T)": 0.63}, {"member": "e⁻ + TeCl(SH) → Te(SH)⁻ + Cl (X = SH, sulfanyl)", "ωB97M-V": 0.57, "PBE0-D3(BJ)": 0.66, "r²SCAN-D4": 0.68, "B2GP-PLYP-D3(BJ)": 0.56, "CCSD(T)": 0.52}, {"member": "e⁻ + TeCl(SMe) → Te(SMe)⁻ + Cl (X = SMe, methanethiolato)", "ωB97M-V": 0.68, "PBE0-D3(BJ)": 0.77, "r²SCAN-D4": 0.79, "B2GP-PLYP-D3(BJ)": 0.67, "CCSD(T)": 0.61}], "agreement": {"margin": 0.05, "all methods": {"on_each_member's_sign": {"agree": 22, "disagree": 0, "too_close_to_tell": 2}, "on_each_pair's_order": {"agree": 243, "disagree": 1, "too_close_to_tell": 32}}, "PBE0-D3(BJ) against ωB97M-V": {"on_each_member's_sign": {"agree": 23, "disagree": 0, "too_close_to_tell": 1}, "on_each_pair's_order": {"agree": 249, "disagree": 0, "too_close_to_tell": 27}, "mean_difference": 0.0725, "mean_absolute_difference_as_percent_of_the_mean_size": 9.5, "mean_absolute_difference_in_changes_between_members_as_percent_of_their_mean_size": 6.0}, "r²SCAN-D4 against ωB97M-V": {"on_each_member's_sign": {"agree": 23, "disagree": 0, "too_close_to_tell": 1}, "on_each_pair's_order": {"agree": 244, "disagree": 1, "too_close_to_tell": 31}, "mean_difference": 0.0654, "mean_absolute_difference_as_percent_of_the_mean_size": 9.3, "mean_absolute_difference_in_changes_between_members_as_percent_of_their_mean_size": 12.7}, "B2GP-PLYP-D3(BJ) against ωB97M-V": {"on_each_member's_sign": {"agree": 24, "disagree": 0}, "on_each_pair's_order": {"agree": 251, "disagree": 0, "too_close_to_tell": 25}, "mean_difference": -0.0137, "mean_absolute_difference_as_percent_of_the_mean_size": 2.4, "mean_absolute_difference_in_changes_between_members_as_percent_of_their_mean_size": 4.9}, "CCSD(T) against ωB97M-V": {"on_each_member's_sign": {"agree": 23, "disagree": 0, "too_close_to_tell": 1}, "on_each_pair's_order": {"agree": 247, "disagree": 0, "too_close_to_tell": 29}, "mean_difference": -0.065, "mean_absolute_difference_as_percent_of_the_mean_size": 8.5, "mean_absolute_difference_in_changes_between_members_as_percent_of_their_mean_size": 5.8}}}]}